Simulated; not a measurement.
{"step": "SiI2OCH(CH2N(CH3)2)(CH3)* → SiIOCH(CH2N(CH3)2)(CH3)* + I*", "face": "NiSi(111)", "about": "Part of a network of reactions for the thermal atomic layer deposition of NiSi on itself. The slab was cut from the crystal at rev-vdW-DF2's lattice (a = 5.156, b = 3.364, c = 5.600 Å), and is 8.2 Å thick, with its lowest 57% of atoms held and Ni and Si outermost. In rev-vdW-DF2 it had the lowest surface energy, by only 1 to 3%, of 39 endings of 9 low-index faces that aren't polar, each in its smallest cell, at chemical potentials midway between those of the film's equilibria with its two neighbouring solids. In rev-vdW-DF2's tests of this slab with Cl, CO and an adatom, a finer k-mesh than the energies' moved an energy of adsorption by up to 0.01 eV (0.8%), a wider cell (where the site was the same) by 0.009 eV (0.7%), and more held layers by 0.03 eV (2.3%), where the percentages are of those energies' mean size.", "method": "Plane-wave PAW DFT in our DFT code. rev-vdW-DF2 made the structures and vibrations, from starts that learned potentials proposed, and r²SCAN+rVV10, optB88-vdW and RPBE are single points on those structures. optB88-vdW is close kin to rev-vdW-DF2, so their agreement shows little, and RPBE has no dispersion, so it binds large fragments too weakly. A star marks what is adsorbed. Each fragment is alone in its cell on a clean face, where a film that grows is crowded and rough. Energies are electronic, with no zero-point energy unless they say so. The slab is Ni56Si64, with its lowest 68 atoms held, in a cell of 1.54 nm² by 27.5 Å, with a dipole correction. Its k-mesh is 2×2 shifted for structures and 3×3 shifted for energies, which are extrapolated from a Gaussian smearing of 0.2 eV. Each energy had a search for lower electronic states. rev-vdW-DF2's also tested for a magnet, and the other methods have spin only where it found one. Wavenumbers are with the slab held still, so by the reduced mass the stretch of a bond to one of its atoms is too low, by up to about half where that atom is much the lighter. Reactants and products are each at their lowest found, and apart, from runs that aren't among those timed here. Atoms count as bonded within 1.22 times the sum of their covalent radii plus 0.1 Å, and hollows of different stacking aren't told apart.", "search": "The learned potential PET-MAD began 18 scans and 40 guesses with the bonds half made, and refined the lowest, which it also tried at 24 other places. Another learned potential climbed from 32 copies of the lowest tops. DFT tried 4 of the lowest paths, and a lower one may exist. Moves between sites and conformers are taken to be faster than the step. One calculator jumped between all these structures, which is the likely cause of any warning on its trajectory's energy.", "known_errors": ["Against 15 barriers of small molecules on Ru, Rh, Ir and NiAl, derived from measurements (three are those of functionals that match molecular beams, one of them RPBE), the mean absolute error was 0.41 eV (46% of the mean size) in rev-vdW-DF2, 0.50 (55%) in r²SCAN+rVV10, 0.35 (39%) in optB88-vdW and 0.16 (18%) in RPBE. On average rev-vdW-DF2 put the 7 from the gas 0.56 eV (77%) too low, the 5 splittings on the surface 0.29 eV (31%) too low and the 3 recombinations 0.28 eV (22%) too high. In rev-vdW-DF2, 29 differences between them of over 0.2 eV (0.87 on average) were 58% off, and 86% had the right sign. So rev-vdW-DF2 missed our pass mark (0.2 eV and 25%, with differences under 50% off and 85% right in sign). RPBE met it. Trends between faces are barely tested. No measured case had a halogen, a precursor or a large ligand, or was on Mo or a silicide.", "A random 162 steps were searched again on PET-MAD alone, about three times as hard and from another seed. In rev-vdW-DF2 its top was over 0.1 eV lower (about 14% of a typical barrier) in 24, and that much higher in 11. Only 10 of the lower ones were converged saddles that lead to the products, and those were at most 0.5 eV lower.", "As a test of the program alone, VASP made r²SCAN+rVV10 single points on the same structures for 1099 steps of smaller fragments without spin. Its barriers differed from our DFT code's by a mean 0.004 eV (0.6% of their mean size), and by at most 0.03."], "outcome": "The top is a saddle that was converged on DFT's forces, with a negative curvature along its mode. DFT relaxations from its two sides gave the structures before and after it. Those could stop at 0.05 eV/Å, so either may be a shelf and no true minimum.", "top_above_the_reactants_eV": {"rev-vdW-DF2": 0.11, "r²SCAN+rVV10": 0.11, "optB88-vdW": 0.1, "RPBE": 0.15, "range": "0.05 eV, 43% of their mean size (0.01 eV without RPBE)"}, "reaction_energy_eV": {"rev-vdW-DF2": -0.4, "r²SCAN+rVV10": -0.46, "optB88-vdW": -0.35, "RPBE": -0.42, "range": "0.11 eV, 27% of their mean size (0.11 eV without RPBE)", "signs": "agree"}, "rates": {"about": "By transition-state theory, at kT/h over the highest in free energy of the top and the two sides, with no tunnelling, diffusion or count of equivalent paths. Where two fragments meet, a constant is per site, and is to be multiplied by both coverages. The adsorbate's atoms vibrate harmonically on a rigid slab, with imaginary modes and those under 50 cm⁻¹ raised to that, which understates the entropy of what is loosely bound.", "°C": [200, 300, 400], "forward": {"rev-vdW-DF2_zero_point_change_to_the_top_eV": -0.02, "rev-vdW-DF2_prefactor_over_the_top_at_300_°C_per_s": "3.9e+12", "log10_rate_constant_per_s": {"rev-vdW-DF2": [11.7, 11.8, 12.0], "r²SCAN+rVV10": [11.6, 11.8, 12.0], "optB88-vdW": [11.7, 11.9, 12.0], "RPBE": [11.2, 11.5, 11.7], "range": [0.5, 0.4, 0.3], "range_without_RPBE": [0.1, 0.1, 0.0]}}, "backward": {"rev-vdW-DF2_zero_point_change_to_the_top_eV": -0.02, "rev-vdW-DF2_prefactor_over_the_top_at_300_°C_per_s": "5.6e+12", "log10_rate_constant_per_s": {"rev-vdW-DF2": [7.6, 8.5, 9.1], "r²SCAN+rVV10": [6.9, 7.9, 8.6], "optB88-vdW": [8.1, 8.9, 9.5], "RPBE": [6.9, 7.9, 8.7], "range": [1.2, 1.0, 0.9], "range_without_RPBE": [1.2, 1.0, 0.9]}}}, "in_rev-vdW-DF2": {"apart": {"SiI2OCH(CH2N(CH3)2)(CH3)*": "N to 1 Si; Si to 1 Ni; I to 1 Si", "SiIOCH(CH2N(CH3)2)(CH3)*": "N to 1 Si; Si to 1 Ni and 3 Si", "I*": "I to 1 Si"}, "along_the_path": {"before": {"eV_against_the_top_on_the_structures_mesh": -0.09, "parting_Si20–I21_Å": 2.81, "bonded": "N to 1 Si; Si to 1 Ni; I to 1 Si"}, "top": {"eV_against_the_top_on_the_structures_mesh": 0.0, "parting_Si20–I21_Å": 3.7, "bonded": "N to 1 Si; Si to 1 Ni and 1 Si; I to 1 Si"}, "after": {"eV_against_the_top_on_the_structures_mesh": -0.16, "parting_Si20–I21_Å": 4.33, "bonded": "N to 1 Si; Si to 1 Ni and 1 Si; I to 1 Si"}}, "at_the_top": {"bonds_to_the_slab_Å": {"N10–Si(s)": [2.14], "Si20–Ni(s)": [2.14], "Si20–Si(s)": [2.88], "I21–Si(s)": [2.56]}, "own_bonds_Å": {"C1–C5": 1.52, "C5–C7": 1.52, "C7–N10": 1.5, "N10–C11": 1.49, "N10–C15": 1.5, "C5–O19": 1.44, "O19–Si20": 1.67, "Si20–I22": 2.5}, "bader_charge_e": -0.28, "bader_charges_e": {"C1": 0.02, "C5": 0.48, "C7": 0.28, "N10": -1.07, "C11": 0.26, "C15": 0.26, "O19": -1.34, "Si20": 1.44, "I21": -0.47, "I22": -0.46}, "work_function_eV": {"clean": 4.92, "with_it": 4.09}, "d_band_centre_of_the_bonded_atoms_when_clean_eV": -2.01, "largest_move_of_a_slab_atom_Å": 0.17, "wavenumbers_cm-1": "19i 17 32 38 50 67 69 90 113 123 135 152 182 209 225 244 247 280 310 324 347 399 435 462 516 545 705 803 876 901 928 965 988 1029 1072 1093 1124 1135 1173 1203 1242 1290 1333 1356 1371 1383 1402 1414 1424 1426 1433 1439 1443 1453 2782 2908 2927 2943 2946 2982 3007 3015 3023 3031 3033 3084", "structure_Å": "C1 0.00 0.00 3.59; H2 -0.01 -0.32 4.64; H3 0.97 0.47 3.38; H4 -0.79 0.75 3.44; C5 -0.20 -1.19 2.67; H6 -0.17 -0.82 1.62; C7 -1.59 -1.77 2.92; H8 -1.69 -1.98 4.00; H9 -2.31 -0.98 2.66; N10 -2.04 -3.02 2.21; C11 -3.45 -3.22 2.66; H12 -3.84 -4.15 2.22; H13 -3.48 -3.30 3.76; H14 -4.07 -2.38 2.33; C15 -1.27 -4.21 2.68; H16 -1.25 -4.20 3.78; H17 -1.77 -5.12 2.32; H18 -0.24 -4.18 2.30; O19 0.85 -2.15 2.87; Si20 2.14 -2.38 1.84; I21 3.78 0.88 2.49; I22 3.47 -3.99 3.20; Si(s) -1.95 -3.04 0.07; Si(s) 2.12 -4.25 -0.35; Ni(s) 2.56 -1.84 -0.19; Si(s) 3.84 0.13 0.04"}}, "notes": ["Whatever has over nine atoms other than H is in a wider cell than the rest. Each energy is taken against its own cell's clean slab."], "run_times": ["a search for a fragment's poses with the learned potential PET-MAD (142 atoms): 2,059 s on 16 vCPUs (Intel Xeon).", "a search for a step's saddles with the learned potential PET-MAD (142 atoms): 1,275 s on 16 vCPUs (AMD EPYC).", "rev-vdW-DF2 search for a saddle and its ends in our DFT code, with the learned potential PET-MAD choosing the steps, 2 runs (142 atoms): 559 to 2,452 s each on 16 vCPUs (AMD EPYC).", "rev-vdW-DF2 relaxation of a slab in our DFT code (120 atoms): 55 s on 16 vCPUs (AMD EPYC).", "rev-vdW-DF2 single point on a slab in our DFT code, with a search for lower electronic states, 2 runs (120 atoms): 36 to 471 s each on 16 vCPUs (AMD EPYC).", "r²SCAN+rVV10 single point on a slab in our DFT code, with a search for lower electronic states, 2 runs (120 to 142 atoms): 214 to 262 s each on 16 vCPUs (AMD EPYC).", "optB88-vdW single point on a slab in our DFT code, with a search for lower electronic states, 2 runs (120 to 142 atoms): 69 to 305 s each on 16 vCPUs (AMD EPYC, Intel Xeon).", "RPBE single point on a slab in our DFT code, with a search for lower electronic states, 2 runs (120 to 142 atoms): 54 to 148 s each on 16 vCPUs (AMD EPYC, Intel Xeon).", "searches for saddles and their ends with a learned potential, and not DFT (142 atoms): 19 s on one shared H100.", "a run of our DFT code that needed more memory (142 atoms): 1,014 s on 16 vCPUs (Intel Xeon).", "rev-vdW-DF2 single point on a slab in our DFT code, with a search for lower electronic states (142 atoms): 666 s on 32 vCPUs (Intel Xeon).", "rev-vdW-DF2 force constants of an adsorbate by finite differences in our DFT code, 4 runs (142 atoms): 920 to 2,218 s each on 16 vCPUs (AMD EPYC, Intel Xeon)."]}